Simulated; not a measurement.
{"formula": "La2SnO5", "space_group": "Pnma", "property": "lattice thermal conductivity", "of": {"temperature_K": 600}, "method": {"name": "the phonons' Boltzmann equation with three-phonon, four-phonon and isotope scattering, and wave-like tunnelling between branches, on forces from r²SCAN", "program": "The DFT code, phono3py 4.13 and FourPhonon 1.3, with our own scripts for the force constants", "known_error": "In our tests near 300 K, some in PBEsol, crystals that were too anharmonic for this method or had imaginary modes came out at 0.3 to 4 times the measured value."}, "notes": ["The crystal is taken as perfectly ordered, and any mixing of its elements on one kind of site, as in a solid solution, would usually lower the conductivity, and greatly if their masses differ widely.", "An element's sites are numbered in the order in which the structure lists them.", "Wavevectors q are in the reciprocal axes of the conventional cell.", "The values leave out spin–orbit coupling.", "The remaining notes are on the crystal's structure and ground state.", "The gap in r²SCAN is typically 20 to 30% too narrow, by our tests."], "caution": "Some of these results are doubtful; see the notes after them.", "structure": {"cell": {"a": 7.729, "b": 3.896, "c": 16.436}, "sites": [["La", "4c", 0.1204, 0.25, 0.0824], ["La", "4c", 0.1321, 0.25, 0.7445], ["Sn", "4c", 0.1185, 0.25, 0.4286], ["O", "4c", 0.2828, 0.25, 0.3295], ["O", "4c", 0.3448, 0.25, 0.4959], ["O", "4c", 0.3914, 0.25, 0.6719], ["O", "4c", 0.4137, 0.25, 0.9662], ["O", "4c", 0.4122, 0.25, 0.15]], "relaxed_in": "r²SCAN", "starting_structure": "a calculated one from the Alexandria database"}, "values": {"conductivity_W_per_m_K": null}, "ground_state": {"method": "r²SCAN", "program": "dft", "energy_above_hull_meV_per_atom": 54, "magnetic_order": "none"}, "notes_on_the_results": {"notes": ["The conductivity isn't settled, since at 600 K the calculated widths of its phonons are on average 17.9% of their frequencies, counting none as over 100%, and we trust this perturbation theory only up to 8%. Without four-phonon scattering, whose calculated rates are unsure once they are so high, the mean width would be 11.6%. The fitted force constants give no imaginary phonon.", "The solution itself came to 1.21 W/(m K), as a mean over directions. That and the figures below may be far off, and count as no values. In our tests, crystals that were too anharmonic mostly came out at 0.4 to 0.9 times their measured conductivities, but CuI at 4 times. The force constants were fitted to the forces in 46 randomly displaced supercells, with Born charges found by perturbation theory with r²SCAN.", "By direction, the solution came to 1.12 W/(m K) along a, 1.34 along b and 1.16 along c.", "The heat capacity is 2.54 MJ/(m³ K). In displacements as large as classical thermal motion's, the cubic forces are 22% of the harmonic ones. The strongest bonds set that figure, which says little of a loosely held atom. Over all the modes, most of which carry little heat, the phonons' widths are on average 17.9% of their frequencies, and would be 11.6% without four-phonon scattering. Four-phonon collisions make 19% of the scattering of those that carry the heat.", "Half of the heat is carried by phonons below 39 cm⁻¹, and nine tenths below 402, in a spectrum that reaches 701. Half is carried by free paths of over 6.4 nm, in modes that hold 0.24% of the heat capacity. Half is carried by phonons that are faster than 2.7 km/s, and half by those that live longer than 2.6 ps. These medians follow whichever modes still carry the heat, so more scattering can raise them.", "By frequency, in steps of 100 cm⁻¹ from zero, the shares of the heat are 68, 15, 3, 5, 2 and 6%, with 2% above 600. By branch, counted from the lowest at each wavevector, the first 6 carry 20, 27, 8, 2, 2 and 1%, and the other 90 together 41%.", "These are the 8 modes with the largest shares of the heat on this mesh of 165 wavevectors, each with its number of equivalent wavevectors, its frequency, speed and lifetime, and their joint share: branch 1 at q = (1/5, 0, 0), ×2, 25 cm⁻¹, 2.7 km/s, 30 ps, 9.2%; branch 2 at q = (0, 0, 1/3), ×2, 23 cm⁻¹, 3.3 km/s, 22 ps, 7.7%; branch 2 at q = (1/5, 0, 1/3), ×4, 33 cm⁻¹, 2.8 km/s, 12 ps, 6.3%; branch 2 at q = (0, 1/11, 0), ×2, 27 cm⁻¹, 3.5 km/s, 14 ps, 5.9%; branch 1 at q = (0, 1/11, 0), ×2, 22 cm⁻¹, 2.7 km/s, 20 ps, 5.3%; branch 3 at q = (0, 0, 1/3), ×2, 38 cm⁻¹, 4.3 km/s, 6.9 ps, 4.0%; branch 2 at q = (0, 1/11, 1/3), ×4, 29 cm⁻¹, 2.7 km/s, 8.8 ps, 3.8%; branch 1 at q = (0, 0, 1/3), ×2, 20 cm⁻¹, 2.9 km/s, 8.5 ps, 2.3%. The modes nearest Γ also stand for the longer waves that the mesh misses, so their shares, and those of the lowest frequencies, depend on the mesh. The four-phonon rates are sampled at random, so the lifetime and share of a mode that is scattered mostly that way can be far off.", "It would be 16% higher without four-phonon scattering, the same with one isotope of each element, and the same by relaxation times. Tunnelling between modes gives 57% of it, or 0.68 W/(m K), which is left out of the shares of the heat above. Our own correction for the longest sound waves, which phono3py's mesh samples poorly, gives 9% of the conductivity. In grains of 100 nm, whose walls scatter every phonon, it is 1.10 W/(m K), or 91% as much. Of the heat in those grains, tunnelling aside, half is carried below 68 cm⁻¹ and nine tenths below 493, and the lowest three branches carry 44%. With the bulk crystal's tunnelling, the conductivity within such a grain is 1.01 W/(m K) along a, 1.25 along b and 1.05 along c. Tunnelling isn't calculated again for the mean values without four-phonon scattering, with one isotope of each element and in grains, but is held at 0.68 W/(m K).", "By the fitted force constants, the lowest optical mode at Γ is 53 cm⁻¹, moving the atoms mostly along a, with 77% of its kinetic energy on La (70% on La2), 13% on Sn and 10% on O; and the lowest mode of the waves that double the cell, at q = (0, 1/2, 1/2), is 19 cm⁻¹, with 86% of its kinetic energy on La (69% on La2 and 17% on La1) and 13% on O. Under 40 cm⁻¹ the fit can be off by tens of cm⁻¹, and can hide a weak instability.", "At 600 K its phonons are strongly damped. Heat then also shifts their frequencies, which is left out, and can change the value by a third or more.", "A separate calculation of its harmonic spectrum, by frozen waves, found no imaginary mode at its own wavevectors."]}, "run_times": {"this_property": ["Drawing of randomly displaced supercells: 2 s on 4 vCPUs (Intel Xeon).", "r²SCAN single point, 50 runs: from 17 s (128 atoms, 2 k-points) to 51 s (160 atoms, 4 k-points) on 16 vCPUs (AMD EPYC), summing to 23 min.", "r²SCAN DFPT permittivity and Born charges with their ground state (32 atoms, 20 k-points, further k-points of its own for the field's response): 61 s on 16 vCPUs (AMD EPYC).", "phono3py and FourPhonon, phonon Boltzmann transport with three-phonon scattering and randomly sampled four-phonon processes, after a fit of force constants to given forces (32 atoms, 165 three-phonon q-points): 7.8 min on 16 vCPUs (Intel Xeon).", "Together these used 8.4 vCPU-hours."]}}